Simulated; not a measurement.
{"formula": "C14H14BrNO5", "space_group": "P2_1", "property": "point defect", "of": {"defect": "C vacancy", "site": ["C", "2a", 0.1722, 0.6537, 0.6938]}, "method": {"name": "r²SCAN+rVV10 supercell at one k-point, searched from several starting structures in PBEsol, corrected for its size, and set against HSE06's band edges", "program": "VASP 6.6.1, with our DFT code for the band edges and the permittivity, and pydefect 0.10.1 for the correction"}, "caution": "Some of these results are doubtful; see the notes after them.", "structure": {"cell": {"a": 9.898, "b": 6.979, "c": 11.004, "beta": 116.38}, "sites": [["C", "2a", 0.0278, 0.0076, 0.2161], ["C", "2a", 0.0193, 0.5814, 0.5938], ["C", "2a", 0.0477, 0.5, 0.0549], ["C", "2a", 0.1031, 0.9866, 0.0381], ["C", "2a", 0.1238, 0.5135, 0.8762], ["C", "2a", 0.1411, 0.9925, 0.1754], ["C", "2a", 0.1611, 0.513, 0.0141], ["C", "2a", 0.1722, 0.6537, 0.6938], ["C", "2a", 0.2383, 0.5276, 0.8217], ["C", "2a", 0.2776, 0.3315, 0.7823], ["C", "2a", 0.2804, 0.6722, 0.6302], ["C", "2a", 0.326, 0.4769, 0.5997], ["C", "2a", 0.3957, 0.3448, 0.7239], ["C", "2a", 0.4278, 0.1506, 0.6805], ["H", "2a", 0.1506, 0.7959, 0.7241], ["H", "2a", 0.1904, 0.9706, 0.0053], ["H", "2a", 0.1776, 0.2586, 0.7071], ["H", "2a", 0.2286, 0.7579, 0.5379], ["H", "2a", 0.2581, 0.9839, 0.2498], ["H", "2a", 0.2276, 0.4038, 0.5221], ["H", "2a", 0.278, 0.5251, 0.0879], ["H", "2a", 0.3403, 0.596, 0.8974], ["H", "2a", 0.3243, 0.0851, 0.6056], ["H", "2a", 0.3797, 0.7506, 0.7015], ["H", "2a", 0.4086, 0.4915, 0.5594], ["H", "2a", 0.4733, 0.0349, 0.1388], ["H", "2a", 0.48, 0.054, 0.7668], ["H", "2a", 0.5063, 0.1707, 0.6364], ["O", "2a", 0.0289, 0.0838, 0.5281], ["O", "2a", 0.0733, 0.0118, 0.3549], ["O", "2a", 0.3116, 0.0267, 0.8759], ["O", "2a", 0.4143, 0.2624, 0.0141], ["O", "2a", 0.4641, 0.913, 0.177], ["N", "2a", 0.3374, 0.1973, 0.8999], ["Br", "2a", 0.0993, 0.5059, 0.2432]], "relaxed_in": "r²SCAN+rVV10", "starting_structure": "a measured one from the Crystallography Open Database"}, "values": {"host_band_gap_eV": 2.93, "stable_charges": [0], "transition_levels": [], "formation_energy_with_fermi_level_at_valence_band_top_eV": {"0": 0.79}, "formation_energy_with_fermi_level_in_mid_gap_eV": 0.79, "growth_for_these_energies": {"chemical_potentials_from_elements_at_0_K_eV": {"C": 0.0}, "in_equilibrium_with": ["the phases into which the crystal would decompose, in its place", "Br₂ gas at 1000 K and 1 bar", "elemental C", "N₂ gas at 1000 K and 1 bar", "solid NH₄Br from the Materials Project"]}}, "ground_state": {"method": "r²SCAN+rVV10", "program": "our DFT code", "energy_above_hull_meV_per_atom": 320, "magnetic_order": "none"}, "notes_on_the_results": {"notes": ["Charges from +2 to −2 were calculated, in a supercell of 140 atoms whose images lie 11.1 Å apart. There, at one mean-value k-point, away from Γ, VASP relaxed nine defect structures with PBEsol, and then, with r²SCAN+rVV10, the best at each charge that the defect held. A relaxation stops, often at its first step in the second functional, once it is predicted to gain under 4 meV more in the first or 8 meV in the second, and that gain is counted. One that runs out of steps may have up to 50 meV left. The size correction (after Kumagai and Oba) uses a static permittivity of 2.8 to 3.6 by axis. Of the 14 sites that C has, only three were calculated.", "Aligned by the mean electrostatic potential, HSE06's valence-band top lies 0.37 eV below r²SCAN+rVV10's, and its conduction-band bottom 0.57 eV above r²SCAN+rVV10's, whose gap is 1.98 eV with the supercell's settings. Unless it is said below, a deep level stays put while those edges move, so its depth changes by that edge's shift.", "The defect is neutral at every Fermi level, with no level in the gap.", "At a charge of 0, one H atom nearby moves 1.9 Å, into the empty site, and then has 1 C at 1.09 Å, while 3 other H atoms move 1.0 to 1.9 Å, and 4 atoms have between them formed 1 C–H bond of 1.10 Å and 1 C–C bond of 1.56 Å.", "By these energies the crystal can't form from Br₂, H₂, N₂ and O₂ at 1000 K and 1 bar (−1.08 eV for Br, −0.71 eV for H, −1.03 eV for N and −1.10 eV for O), so, of the growths that its competing phases allow, the one that needs the least of those gases is taken, whether or not it is the best. These energies put the crystal 320 meV per atom above its competing phases of other formulas, so it is taken as level with them, which narrows the chemical potentials' range or fixes them.", "It didn't settle on every site, so a lower one may have been missed.", "No growth is in equilibrium with so unstable a crystal. Its own atoms' chemical potentials are on average 0.32 eV higher than those that are used, and one element's may be many times that, which would shift the formation energies, but not the levels.", "Only the nearest neighbours are listed, so longer bonds may be left out. HSE06 often makes so wide a gap too narrow, by a few tenths of an eV or, in the widest, by over 2 eV, so levels may lie further from one edge or both than is given, and one just inside the true gap may be missed. The edges' error also passes into the formation energies of charged states, and of those with a shallow or localised carrier.", "The remaining notes are on the crystal's structure and ground state.", "In our tests on crystals of molecules, so narrow a gap in r²SCAN+rVV10 was typically 25 to 40% narrower than HSE06's, which may itself be too narrow."], "on_the_method": {"known_error": "This sort of defect wasn't checked systematically, but donors' levels deeper than 0.1 eV were 0.4 eV from measured ones on average, and anion vacancies' 0.6 eV; formation energies were 0.5 eV off for Schottky and Frenkel pairs, nearly all in halides, and a like calculation of neutral oxygen vacancies was 0.8 eV off."}}, "run_times": {"this_property": ["Our DFT code, r²SCAN single point, 2 runs (70 atoms): 9 s (18 k-points) and 46 s (60 k-points) on 16 vCPUs.", "Our DFT code, r²SCAN single point with band energies, 3 runs (70 atoms): from 22 s (45 k-points, bands at 4 k-points) to 40 s (18 k-points, bands at 23 k-points) on 16 vCPUs, summing to 92 s.", "Our DFT code, HSE06 single point with band energies (70 atoms, 18 k-points, bands at 2 k-points): 4.7 min on 32 vCPUs (Intel Xeon).", "Our DFT code, r²SCAN DFPT Γ-point phonons, permittivity and Born charges with their ground state (70 atoms, 24 k-points, further k-points of its own for the field's response): 4.3 min on 16 vCPUs (AMD EPYC).", "pydefect, finite-size charge corrections, 6 runs: 2 to 3 s each on 4 vCPUs, summing to 14 s.", "Its runs, timed or not, include those on the perfect crystal, and any on an element, but not those behind its hull of competing phases."]}}